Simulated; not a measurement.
{"formula": "SrCa2Pd8Pt", "space_group": "R-3m", "property": "Bader charges", "method": {"name": "r²SCAN, with Bader's analysis of the density", "program": "our DFT code", "known_error": "In our tests on over 100 crystals, our DFT code's and VASP's mean charges of an element differed by 0.01 e in the median, and by about 0.3 e at most, in perchlorates, where our DFT code's match a calculation with all the electrons."}, "notes": ["Sites are numbered by element in the order of the structure's list, and are given only where an element's atoms differ by 0.05 e or more.", "A Bader charge is not an oxidation state: in a salt it's usually smaller, and in an alloy it also counts how the atoms share the space.", "Our own script averages the atoms' charges, and gives any maximum of the density on a bond between two like atoms of a non-metal or metalloid to those atoms.", "Electrons between the atoms, as in an electride, count as an atom's unless the density has a maximum there.", "The values leave out spin–orbit coupling."], "structure": {"cell": {"a": 5.391, "c": 26.572}, "sites": [["Sr", "3a", 0, 0, 0], ["Ca", "6c", 0, 0, 0.1412], ["Pd", "6c", 0, 0, 0.3324], ["Pd", "18h", 0.1656, 0.8344, 0.2482], ["Pt", "3b", 0, 0, 0.5]], "relaxed_in": "r²SCAN", "starting_structure": "a calculated one from the Open Quantum Materials Database"}, "values": {"mean_charges_e": {"Sr": 1.42, "Ca": 1.4, "Pd": -0.42, "Pt": -0.85}, "charges_of_unlike_sites_e": {"Pd1": -0.34, "Pd2": -0.45}, "mean_basin_volumes_Å3": {"Sr": 17.8, "Ca": 13.2, "Pd": 19.5, "Pt": 22.9}}, "ground_state": {"method": "r²SCAN", "program": "our DFT code", "energy_above_hull_meV_per_atom": 0, "magnetic_order": "none"}, "run_times": {"this_property": ["Our DFT code, r²SCAN single point with Bader charges (12 atoms, 500 k-points): 44 s on 4 vCPUs (AMD EPYC)."]}}